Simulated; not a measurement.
{"formula": "Tl2MoCl6", "space_group": "I4/mmm", "property": "Bader charges", "method": {"name": "r²SCAN+U+rVV10 (U = 2.7 eV on Mo), with Bader's analysis of the density", "program": "our DFT code", "known_error": "In our tests on over 100 crystals, our DFT code's and VASP's mean charges of an element differed by 0.01 e in the median, and by about 0.3 e at most, in perchlorates, where our DFT code's match a calculation with all the electrons."}, "notes": ["A Bader charge is not an oxidation state: in a salt it's usually smaller, and in an alloy it also counts how the atoms share the space.", "Our own script averages the atoms' charges, and gives any maximum of the density on a bond between two like atoms of a non-metal or metalloid to those atoms.", "The values leave out spin–orbit coupling.", "The remaining notes are on the crystal's structure and ground state.", "r²SCAN+U+rVV10 can choose the wrong magnetic order, or give one to a crystal that really has none.", "With a U, an order of the d orbitals can distort a crystal far more than it really does."], "caution": "The crystal's structure or ground state is in some doubt; see the notes after the results.", "values": {"mean_charges_e": {"Tl": 0.81, "Mo": 2.0, "Cl": -0.6}, "mean_basin_volumes_Å3": {"Tl": 29.6, "Mo": 12.1, "Cl": 27.2}}, "structure": {"cell": {"a": 6.79, "c": 10.158}, "sites": [["Tl", "4d", 0, 0.5, 0.25], ["Mo", "2a", 0, 0, 0], ["Cl", "4e", 0, 0, 0.2392], ["Cl", "8h", 0.247, 0.247, 0]], "relaxed_in": "r²SCAN+U+rVV10 (U = 2.7 eV on Mo)", "starting_structure": "a calculated one from the Materials Project"}, "ground_state": {"method": "r²SCAN+U+rVV10", "program": "our DFT code", "energy_above_hull_meV_per_atom": 0, "magnetic_order": "antiferromagnetic"}, "notes_on_the_results": {"notes": ["The remaining notes are on the crystal's structure and ground state.", "The crystal's relaxation began in space group Fm-3m with 9 atoms in the primitive cell, and didn't keep that symmetry.", "The gap in r²SCAN+U+rVV10 may be too narrow, but a U on Mo or W can also open a gap in a crystal that is really a metal."]}, "run_times": {"this_property": ["Our DFT code, r²SCAN+U+rVV10 single point with Bader charges (18 atoms, 90 k-points, spin-polarised): 32 s on 16 vCPUs (AMD EPYC)."]}}